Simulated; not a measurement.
{"material": "amorphous SiO₂/largely crystalline HfO₂ with an oxide layer of 75% Ho and 25% Ge", "family": "dipole layers between amorphous silica and largely crystalline hafnia", "design": {"dopant": "Ho", "codopant": "Ge", "share": 25}, "added_cations_1e14_per_cm2": {"Ge": 1.81, "Ho": 5.44}, "method": "Learned potentials made this structure. NEP89 quenched the two films, and PET-MAD relaxed them, and then, with every mass set to 25 u, melted the middle of the stack at 5000 K, held it at 3200 K for 4.5 ps, cooled it to 1400 K in 9 ps and then to 100 K, and relaxed it. r²SCAN in our DFT code at 500 eV (PAW, Γ point, dipole correction) then relaxed it for up to 12 steps, towards 0.12 eV/Å. Atoms tagged 0 stayed where the potentials put them, and those tagged 2 moved as one body. The undoped stacks' and crystalline oxides' values were calculated beforehand in our DFT code, with the same PAW files. A threshold shift is the vacuum step of a blank, which is the same stack with a layer of HfO₂, less this stack's. The learned potential is poor for open 4f shells, so it melted Y in place of Ho, and only the DFT relaxation tells the two apart. There Ho is trivalent, with its 4f electrons held in the core, so their levels are left out of the gap.", "check_against_measurements": "This method missed its check: for six elements, differences between mean shifts were 0.32 V off, where 0.25 was allowed and predicting no change gives 0.44. That supports a large change's direction, and not its size. The other quantities are unchecked. No measured shift was compared for Ge. No measured shift was compared for Ho.", "limits": "There is no silicon channel, gate metal or fixed charge, and the layer was put at the interface by hand. The potentials have no explicit long-range electrostatics. PET-MAD's energies favour large dipoles more than r²SCAN's do, so it probably exaggerates differences between layers. The slab's free faces can set its gap. The melt's height is fixed by an assumed volume for each oxide, which the added thickness mostly repeats.", "note": "This is one small glass. Its step scatters from glass to glass by 0.6 to 1.2 V, depending on the layer, so only the mean of many is a prediction. A state's shares are as our DFT code divides it among the atoms, and another division would give other shares.", "caution": "Some of these results are doubtful; see the notes after them.", "zero_of_the_shifts": "The blank only adds HfO₂ to HfO₂, which should shift nothing, yet its vacuum step lies 0.26 ± 0.05 V from that of the stack with no layer, for an unknown cause. So the zero of these shifts is unsure by about that much, and those from the blank were mostly more negative than the measured ones.", "threshold_shift_of_all_cells_V": {"mean": -0.332, "standard_error": 0.077, "cells": 127, "mean_from_the_stack_with_no_layer": -0.067}, "r2SCAN": {"vacuum_step_hafnia_less_silica_eV": -2.25, "slab_gap_eV": 3.627, "highest_filled_state_shares": {"O": 0.95, "Si": 0.02, "Hf": 0.01, "Ho": 0.02, "Ge": 0.0}, "lowest_empty_state_shares": {"O": 0.39, "Si": 0.0, "Hf": 0.61, "Ho": 0.0, "Ge": 0.0}, "threshold_shift_V": -0.135, "largest_force_left_eV_per_angstrom": 0.111, "dopants": {"Ge": {"effective_coordination_number": 3.99, "oxygen_bond_angstrom": 1.754, "share_of_its_oxygens_on_Si": 0.12, "share_of_its_oxygens_on_Hf": 0.75}, "Ho": {"effective_coordination_number": 4.8, "oxygen_bond_angstrom": 2.228, "share_of_its_oxygens_on_Si": 0.52, "share_of_its_oxygens_on_Hf": 0.56}}, "Si_O_Si_bridges": 40, "oxygens_on_one_Si": 16, "O_O_bonds": 0}, "structure_from_the_learned_potentials": {"cell_angstrom": [10.5, 10.5, 29.0], "elements": "O Si Si Si O O O Si O O O Si Si O Si O Si Si Si O Si O O Si O O O Si Si O O O O O Si O O Si O O Si O O O O Si O O Si O O O O Si O Si O O O Si Si O O Si O O O O O O O O Hf O O Hf O O O O Hf O O Hf Hf O Hf O O O Hf O Hf O O O O O Hf O Hf O O O Hf O O Hf O O Hf Hf O O Hf O O O O Hf Hf O O O O Hf O Hf O O Hf O O O Hf O O O Hf O Hf O O Hf O O O O O O Ho Ho Ho Ho O Ho O Ge O O O Ho O Ge O", "tags": "111000111110010001101110010110011100010110000011001010110000011100100001212122111212211222111112212121112212111121222211221111222212112222221121111111111111111111111", "positions_angstrom": [[2.826, 4.284, 11.951], [4.122, 7.004, 14.702], [6.518, 7.209, 9.062], [1.159, 3.825, 5.883], [6.919, 7.622, 5.899], [6.469, 1.469, 6.12], [9.669, 4.475, 9.844], [8.048, 4.51, 10.259], [3.602, 5.473, 14.215], [7.789, 0.825, 11.267], [4.089, 9.979, 11.19], [8.874, 3.632, 6.208], [10.361, 4.846, 8.384], [3.856, 9.062, 19.36], [3.841, 4.795, 5.687], [1.033, 4.197, 7.47], [7.846, 0.888, 6.798], [7.214, 1.36, 9.774], [4.826, 9.811, 9.761], [4.77, 3.497, 5.288], [8.621, 5.118, 13.27], [10.009, 0.796, 10.178], [5.753, 9.352, 16.908], [8.081, 8.376, 6.783], [1.217, 0.791, 8.12], [7.88, 4.696, 11.869], [1.856, 8.238, 7.301], [1.569, 1.502, 16.983], [0.596, 10.426, 9.357], [8.982, 2.022, 6.502], [10.392, 9.069, 8.752], [8.895, 6.691, 13.603], [5.6, 8.344, 9.857], [7.245, 5.885, 9.722], [2.26, 1.358, 7.017], [3.602, 4.779, 7.286], [3.718, 9.927, 8.51], [9.415, 0.431, 11.673], [2.317, 4.683, 5.095], [7.429, 3.006, 9.87], [3.693, 3.139, 11.198], [7.567, 8.204, 8.342], [1.594, 2.268, 5.868], [10.159, 4.002, 5.257], [4.715, 6.122, 5.365], [6.066, 3.047, 6.171], [5.555, 2.945, 14.794], [5.726, 0.686, 9.71], [0.318, 7.854, 7.776], [0.245, 6.421, 8.55], [1.654, 10.004, 10.515], [8.157, 9.908, 6.241], [2.459, 0.305, 13.055], [4.162, 3.597, 8.228], [9.869, 1.478, 12.819], [2.27, 4.9, 13.326], [7.372, 3.883, 5.647], [3.384, 2.216, 7.829], [7.768, 0.681, 8.383], [3.17, 9.232, 7.134], [5.41, 7.195, 6.375], [4.057, 3.879, 9.78], [4.997, 2.649, 11.961], [2.709, 0.316, 11.471], [5.585, 6.609, 7.89], [2.811, 0.039, 6.241], [2.746, 1.84, 10.893], [9.612, 7.793, 6.655], [8.996, 4.578, 7.531], [4.389, 8.449, 6.443], [5.712, 3.369, 7.743], [9.649, 5.054, 19.512], [4.13, 0.001, 23.477], [1.372, 5.289, 16.537], [5.602, 0.002, 22.092], [2.489, 0.005, 19.733], [2.837, 8.759, 23.849], [8.122, 7.001, 21.897], [6.906, 6.914, 18.075], [7.044, 8.522, 20.177], [8.29, 10.305, 19.647], [8.125, 3.502, 21.899], [1.322, 6.158, 13.123], [4.13, 3.502, 23.479], [6.714, 5.255, 22.383], [6.216, 1.723, 17.056], [10.15, 4.739, 17.426], [5.597, 7.003, 22.09], [0.031, 1.751, 23.9], [0.03, 8.753, 23.902], [10.496, 2.611, 14.335], [7.616, 4.783, 14.526], [8.27, 3.552, 19.791], [9.554, 3.607, 15.931], [3.946, 4.056, 18.271], [2.876, 0.003, 21.891], [5.278, 8.751, 23.905], [5.835, 4.802, 16.595], [9.382, 3.502, 23.48], [1.561, 7.551, 18.105], [1.463, 5.256, 22.378], [1.313, 2.916, 17.901], [9.448, 8.619, 19.318], [1.598, 1.756, 20.316], [1.467, 1.754, 22.376], [0.346, 7.005, 22.087], [3.047, 1.574, 16.272], [6.717, 1.752, 22.385], [3.886, 1.554, 19.211], [8.003, 4.033, 17.83], [8.447, 6.854, 19.445], [7.192, 10.465, 15.953], [5.602, 3.503, 22.093], [1.969, 5.254, 20.107], [1.466, 8.754, 22.375], [0.351, 0.004, 22.086], [0.028, 5.253, 23.902], [5.275, 5.253, 23.906], [1.564, 8.8, 20.34], [2.555, 3.389, 19.536], [9.38, 7.003, 23.479], [8.128, 10.496, 21.899], [3.605, 6.938, 16.303], [8.445, 8.91, 15.597], [7.044, 5.329, 20.205], [5.64, 8.527, 18.673], [2.874, 3.504, 21.895], [9.384, 10.5, 23.479], [8.088, 5.255, 23.853], [8.091, 1.754, 23.854], [7.276, 3.344, 15.942], [2.834, 5.258, 23.849], [8.486, 10.488, 17.675], [3.336, 8.258, 14.103], [6.715, 8.752, 22.383], [2.87, 7.012, 21.893], [0.349, 3.505, 22.087], [2.838, 1.755, 23.848], [4.127, 7.004, 23.478], [5.278, 1.752, 23.905], [5.72, 5.067, 18.535], [9.362, 6.594, 17.363], [8.088, 8.752, 23.855], [2.695, 7.181, 19.723], [4.559, 6.66, 19.117], [9.688, 9.44, 12.166], [5.83, 0.07, 14.359], [9.902, 4.186, 13.317], [6.265, 0.167, 19.355], [5.695, 7.138, 14.668], [3.879, 3.732, 15.818], [10.119, 9.023, 17.185], [3.721, 10.288, 14.688], [6.463, 1.789, 13.169], [0.487, 1.238, 15.824], [7.521, 6.868, 15.595], [1.86, 3.584, 14.275], [1.86, 6.953, 16.483], [1.444, 0.165, 17.973], [0.87, 8.079, 15.557], [6.213, 3.048, 19.493], [0.176, 7.93, 13.398], [8.846, 1.699, 19.9], [5.57, 1.622, 18.667], [7.965, 1.661, 14.974]]}, "structure_after_r2SCAN": {"cell_angstrom": [10.5, 10.5, 29.0], "elements": "O Si Si Si O O O Si O O O Si Si O Si O Si Si Si O Si O O Si O O O Si Si O O O O O Si O O Si O O Si O O O O Si O O Si O O O O Si O Si O O O Si Si O O Si O O O O O O O O Hf O O Hf O O O O Hf O O Hf Hf O Hf O O O Hf O Hf O O O O O Hf O Hf O O O Hf O O Hf O O Hf Hf O O Hf O O O O Hf Hf O O O O Hf O Hf O O Hf O O O Hf O O O Hf O Hf O O Hf O O O O O O Ho Ho Ho Ho O Ho O Ge O O O Ho O Ge O", "tags": "111000111110010001101110010110011100010110000011001010110000011100100001212122111212211222111112212121112212111121222211221111222212112222221121111111111111111111111", "positions_angstrom": [[2.599, 4.267, 11.802], [3.863, 6.927, 14.591], [6.508, 7.224, 9.057], [1.159, 3.825, 5.883], [6.919, 7.622, 5.899], [6.469, 1.469, 6.12], [9.652, 4.479, 9.844], [8.014, 4.502, 10.185], [3.402, 5.395, 14.077], [7.716, 0.838, 11.228], [4.074, 10.031, 11.178], [8.874, 3.632, 6.208], [10.361, 4.846, 8.384], [3.506, 8.86, 19.177], [3.841, 4.795, 5.687], [1.033, 4.197, 7.47], [7.846, 0.888, 6.798], [7.177, 1.381, 9.726], [4.813, 9.823, 9.75], [4.77, 3.497, 5.288], [8.407, 5.024, 13.194], [9.96, 0.781, 10.132], [5.362, 9.26, 16.744], [8.081, 8.376, 6.783], [1.217, 0.791, 8.12], [7.734, 4.637, 11.776], [1.856, 8.238, 7.301], [1.27, 1.332, 16.815], [0.581, 10.426, 9.341], [8.982, 2.022, 6.502], [10.392, 9.069, 8.752], [8.648, 6.596, 13.551], [5.596, 8.366, 9.854], [7.253, 5.902, 9.686], [2.26, 1.358, 7.017], [3.602, 4.779, 7.286], [3.718, 9.927, 8.51], [9.324, 0.397, 11.593], [2.317, 4.683, 5.095], [7.408, 3.008, 9.781], [3.556, 3.151, 11.12], [7.567, 8.204, 8.342], [1.594, 2.268, 5.868], [10.159, 4.002, 5.257], [4.715, 6.122, 5.365], [6.066, 3.047, 6.171], [5.285, 2.744, 14.626], [5.69, 0.714, 9.684], [0.318, 7.854, 7.776], [0.245, 6.421, 8.55], [1.612, 9.987, 10.52], [8.157, 9.908, 6.241], [2.438, 0.382, 13.013], [4.162, 3.597, 8.228], [9.824, 1.416, 12.729], [2.072, 4.857, 13.195], [7.372, 3.883, 5.647], [3.384, 2.216, 7.829], [7.768, 0.681, 8.383], [3.17, 9.232, 7.134], [5.41, 7.195, 6.375], [4.02, 3.923, 9.763], [4.833, 2.679, 11.918], [2.668, 0.339, 11.429], [5.585, 6.609, 7.89], [2.811, 0.039, 6.241], [2.653, 1.834, 10.781], [9.612, 7.793, 6.655], [8.996, 4.578, 7.531], [4.389, 8.449, 6.443], [5.712, 3.369, 7.743], [9.299, 4.878, 19.345], [3.761, -0.188, 23.271], [1.013, 5.161, 16.34], [5.233, -0.186, 21.886], [2.144, -0.19, 19.537], [2.468, 8.57, 23.643], [7.753, 6.812, 21.692], [6.564, 6.754, 17.859], [6.675, 8.332, 19.979], [7.934, 10.132, 19.457], [7.756, 3.313, 21.693], [1.1, 6.098, 13.037], [3.761, 3.313, 23.274], [6.345, 5.066, 22.177], [5.906, 1.553, 16.883], [9.83, 4.581, 17.268], [5.228, 6.814, 21.884], [-0.338, 1.562, 23.694], [-0.339, 8.564, 23.696], [10.373, 2.56, 14.211], [7.363, 4.651, 14.402], [7.917, 3.374, 19.592], [9.271, 3.417, 15.797], [3.626, 3.852, 18.056], [2.507, -0.186, 21.685], [4.909, 8.562, 23.699], [5.52, 4.63, 16.39], [9.013, 3.313, 23.274], [1.209, 7.386, 17.921], [1.094, 5.067, 22.172], [0.979, 2.741, 17.723], [9.091, 8.436, 19.162], [1.252, 1.567, 20.117], [1.098, 1.565, 22.17], [-0.023, 6.816, 21.881], [2.769, 1.435, 16.154], [6.348, 1.563, 22.179], [3.547, 1.366, 19.035], [7.658, 3.882, 17.644], [8.087, 6.68, 19.264], [6.891, 10.281, 15.794], [5.233, 3.314, 21.887], [1.632, 5.062, 19.897], [1.097, 8.566, 22.169], [-0.018, -0.185, 21.88], [-0.341, 5.064, 23.696], [4.906, 5.064, 23.7], [1.209, 8.614, 20.142], [2.226, 3.196, 19.331], [9.011, 6.814, 23.273], [7.759, 10.307, 21.693], [3.281, 6.825, 16.17], [8.126, 8.712, 15.493], [6.684, 5.151, 20.01], [5.281, 8.343, 18.465], [2.505, 3.316, 21.69], [9.016, 10.311, 23.273], [7.719, 5.066, 23.647], [7.722, 1.566, 23.648], [6.987, 3.155, 15.751], [2.465, 5.069, 23.643], [8.183, 10.319, 17.508], [3.068, 8.183, 14.002], [6.346, 8.564, 22.177], [2.501, 6.823, 21.687], [-0.02, 3.316, 21.881], [2.469, 1.566, 23.642], [3.758, 6.815, 23.272], [4.909, 1.563, 23.699], [5.378, 4.884, 18.319], [9.034, 6.444, 17.206], [7.719, 8.563, 23.65], [2.354, 6.997, 19.52], [4.216, 6.468, 18.915], [9.52, 9.393, 12.078], [5.548, -0.136, 14.208], [9.719, 4.143, 13.267], [5.923, -0.009, 19.176], [5.431, 7.074, 14.597], [3.628, 3.556, 15.62], [9.782, 8.811, 17.051], [3.496, 10.166, 14.68], [6.164, 1.533, 13.025], [0.221, 1.104, 15.633], [7.245, 6.684, 15.484], [1.714, 3.52, 14.142], [1.535, 6.813, 16.293], [1.128, -0.024, 17.771], [0.549, 7.963, 15.401], [5.87, 2.864, 19.315], [-0.1, 7.82, 13.278], [8.49, 1.524, 19.717], [5.227, 1.445, 18.477], [7.635, 1.461, 14.798]]}, "notes_on_the_results": {"known_limit": "Where our DFT code holds a lanthanide's 4f shell in the core, it uses pslibrary's PAW files with an added f projector. That projector was set by agreement with VASP, so a repeat in VASP isn't wholly independent. "}, "run_times": ["melt and quench of 2 cells with the learned potential PET-MAD, 64 runs (165 atoms): 2,125 to 6,753 s each on 4 vCPUs (AMD EPYC, Intel Xeon).", "r²SCAN relaxation in our DFT code, 128 runs (165 atoms): 125 to 867 s each on 16 vCPUs (AMD EPYC, Intel Xeon).", "HSE06 single point in our DFT code, 4 runs (165 atoms): 452 to 1,089 s each on 16 vCPUs (AMD EPYC, Intel Xeon)."]}